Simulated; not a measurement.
{"formula": "Ta2MoB6", "space_group": "P6/mmm", "property": "optical response and colour of a metal", "method": {"name": "r²SCAN", "program": "dft", "known_error": "In our tests on 21 metals, its reflectance near 633 nm missed the measured one by 4 percentage points in the median, but by 19 to 28 in copper, TiN and AuAl₂, and in an earlier test by 38 in VN."}, "notes": ["The spectrum is that of independent particles, without local fields or spin–orbit coupling. The free electrons' damping isn't calculated, but taken as 0.1 eV. The transitions between bands are smeared by 0.1 eV, and their lifetimes, which would smooth peaks and dips, are left out.", "A reflectance is a flat surface's at normal incidence, and the colour is that of its mirror reflection in daylight. They and ε are means over polarisations. The film is free-standing and has that mean ε, and the sunlight is AM1.5G. The sphere is far smaller than the wavelength, and a value for a range is a mean over photon energy.", "These are the figures of the magnetic order that is given, and can change much with that order. The plasma energy and colour can be far off if the moments are false.", "The lowest plasmon is taken as the first energy at which ε₁ rises through zero with an ε₂ under 2, or under 5 if that zero is sharp."], "caution": "The crystal's structure or ground state is in some doubt; see the notes after the results.", "values": {"unscreened_plasma_energy_of_free_electrons_eV": 6.02, "least_unscreened_plasma_energy_over_polarisations_eV": 5.82, "polarisation_of_plasmon_and_onset": "none, as they are those of the mean ε", "lowest_plasmon_eV": null, "interband_onset_eV": null, "reflectance_percent": {"450 nm": 67, "550 nm": 67, "633 nm": 70, "650 nm": 71}, "permittivity_at_633_nm": {"ε1": -14, "ε2": 20}, "interband_ε2": {"0.5 eV": 191, "0.75 eV": 117, "1 eV": 49, "1.25 eV": 29, "1.5 eV": 21, "2 eV": 20, "3 eV": 8.7, "5 eV": 9.3}, "plasmonic_quality_−ε1/ε2_at_633_nm": 0.71, "colour_CIELAB": {"L*": 86, "a*": 1, "b*": 0, "C*": 1}, "sunlight_absorbed_by_an_opaque_piece_percent": 24, "daylight_through_a_10_nm_film_percent": 20, "width_of_hyperbolic_range_eV": 0.0, "absorption_of_a_small_sphere_in_water_um2_per_um3": {"400 to 700 nm": 15, "700 to 1350 nm": 2.4}, "mean_interband_ε2_from_800_to_2500_nm": 74}, "structure": {"cell": {"a": 5.296, "c": 3.339}, "sites": [["Ta", "2c", "1/3", "2/3", 0], ["Mo", "1a", 0, 0, 0], ["B", "6k", 0.3324, 0, 0.5]], "relaxed_in": "r²SCAN", "starting_structure": "a calculated one from the Alexandria database"}, "ground_state": {"method": "r²SCAN", "program": "dft", "energy_above_hull_meV_per_atom": 107, "magnetic_order": "antiferromagnetic", "kind_of_order_is_decided_in_this_method": false}, "notes_on_the_results": {"notes": ["The free electrons' plasma energy is 6.02 eV (6.1 across c and 5.8 along c). The mean ε₁ first rises through zero at 3.82 eV, but with an ε₂ of 6.0 that is too damped to count as a plasmon. The mean ε has no plasmon up to 24 eV.", "The mean ε₂ of the transitions between bands is already over 1 at 0.3 eV, the lowest energy that is looked at, so no onset is given.", "Between 0.5 and 5 eV, a small sphere of it in water absorbs with its most prominent peak at 3.50 eV, where its cross-section for each volume is 59 μm² per μm³ and ε is −2.2 + 5.6i for the polarisation that absorbs most. The sphere's plasmon needs ε₁ near −3.5 and a small ε₂.", "From 5.65 eV to 6.76 eV, ε₁ is negative for one polarisation and positive for another, and that is the widest of several such stretches. But to count as hyperbolic it has to be larger in size than ε₂ in both, and no such range is 0.05 eV wide. Within that stretch it comes nearest at 5.88 eV, where ε is 3.2 + 8.9i across c and −0.63 + 9.7i along c.", "The remaining notes are on the crystal's structure and ground state.", "The magnetic order is undecided, since the lowest states are too close to rank with confidence. DFT often gives a metal weak moments that the real one lacks, so this one's may not be real."]}, "run_times": {"this_property": ["r²SCAN single point with independent-particle optics (18 atoms, 750 k-points, 147 bands, k·p interpolation between the k-points, spin-polarised): 2.1 min on 16 vCPUs (AMD EPYC)."]}}